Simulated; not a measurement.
{"formula": "AlVO4", "space_group": "P6_3mc", "property": "piezoelectric response", "method": {"name": "r²SCAN, from the Berry phases and stresses of strained cells, the Born charges and the vibrations at Γ, at 0 K", "program": "dft", "known_error": "In our tests of r²SCAN on three crystals like wurtzite, d₃₃ was 2 to 20% from the measured one, and a soft crystal's coefficients, or those whose electrons' and atoms' parts largely cancel, can be much further off."}, "notes": ["The remaining notes are on the crystal's structure and ground state.", "In our tests on thirteen oxides of pentavalent V, the gap in r²SCAN was from 13% narrower than the measured one to 30% wider, and more often wider."], "caution": "The crystal's structure or ground state is in some doubt; see the notes after the results.", "structure": {"cell": {"a": 5.624, "c": 9.169}, "sites": [["Al", "2b", "1/3", "2/3", 0], ["V", "2b", "1/3", "2/3", 0.3754], ["O", "2b", "1/3", "2/3", 0.1903], ["O", "6c", 0.4977, 0.5023, 0.4369]], "relaxed_in": "r²SCAN", "starting_structure": "a calculated one from the Open Quantum Materials Database"}, "values": {"largest_longitudinal_e_C_per_m2": null, "largest_longitudinal_d_pC_per_N": null, "largest_shear_d_pC_per_N": null, "size_of_hydrostatic_d_pC_per_N": null, "largest_longitudinal_g_mV_m_per_N": null, "largest_thickness_coupling_k2_percent": null, "largest_shear_thickness_coupling_k2_percent": null, "largest_clamped_film_e31f_C_per_m2": null, "largest_harvesting_figure_GPa": null, "e_C_per_m2": null, "d_pC_per_N": null}, "ground_state": {"method": "r²SCAN", "program": "dft", "energy_above_hull_meV_per_atom": 39, "magnetic_order": "none"}, "notes_on_the_results": {"notes": ["No reliable coefficients were found. The lowest vibration at Γ has a frequency of 20i cm⁻¹, which is within its error of zero, so the calculation can't tell whether the crystal would distort. That vibration's kinetic energy is 100% O.", "The remaining notes are on the crystal's structure and ground state.", "The crystal lies 39 meV per atom above another structure of this formula, one from the Materials Project in space group P-1."]}, "run_times": {"this_property": ["r²SCAN DFPT Γ-point phonons, permittivity and Born charges with their ground state (12 atoms, 48 k-points, further k-points of its own for the field's response): 21 s on 16 vCPUs (AMD EPYC)."]}}